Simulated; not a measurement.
{"formula": "CsNb(PO4)2", "space_group": "C2/m", "property": "Seebeck coefficient against doping and temperature", "of": {"carriers": "holes"}, "method": {"name": "Boltzmann equation at a constant relaxation time, on HSE06's bands with spin–orbit coupling, as our own script fitted them to its levels and r²SCAN's", "program": "The DFT code and BoltzTraP2 26.3.1", "known_error": "In our only tests with gaps over 1 eV in r²SCAN, on three oxides and TiCoSb, whose gaps reach 2.2 eV, it fell short of all 14 measured coefficients, typically by a third. Our checks add no k-points between the lines that a note describes, so a value can occasionally be off by several times what they show, above all where many bands cross near an edge, as in a supercell."}, "notes": ["Each mass is that of one parabolic band with as many holes and the same conductivity or Seebeck coefficient.", "The values without an axis are for grains of all orientations side by side. In so low a symmetry the axes are the conductivity's principal ones, which are found anew at each doping and temperature.", "While one sign of carrier conducts, the coefficient depends on how the relaxation time changes with energy, and not on its length. The second set of values has scattering in proportion to the density of states, which in doped crystals missed measurements by more, nearly always falling short, and sometimes had the wrong sign.", "Doping only moves the Fermi level in the static crystal's bands, which is crude at 10²¹ per cm³. Phonon drag and polarons are left out, and whether the crystal can be so doped or so heated isn't calculated.", "The remaining notes are on the crystal's structure and ground state.", "In a wide-gap oxide of Ti, V, Nb, Ta, Mo or W, the gap in r²SCAN is typically 0 to 15% below the measured edge of absorption, by our tests."], "caution": "Some of these results are doubtful; see the notes after them.", "values": {"net_doping_per_cm3": [1e+18, 1e+19, 1e+20, 1e+21], "seebeck_coefficient_microvolt_per_K": {"300 K": [712, 514, 315, 119], "600 K": [781, 582, 384, 190], "900 K": [829, 631, 432, 237]}, "seebeck_coefficient_with_scattering_by_density_of_states_microvolt_per_K": {"300 K": [690, 492, 293, 93], "600 K": [747, 548, 350, 151], "900 K": [795, 597, 399, 202]}, "seebeck_coefficient_by_axis_microvolt_per_K": {"best conducting": {"300 K": [710, 511, 313, 113], "600 K": [765, 567, 368, 170], "900 K": [808, 610, 411, 214]}, "second": {"300 K": [739, 541, 344, 154], "600 K": [834, 636, 438, 246], "900 K": [875, 676, 478, 281]}, "third": {"300 K": [697, 499, 300, 110], "600 K": [802, 604, 406, 221], "900 K": [865, 666, 469, 276]}}, "conductivity_over_relaxation_time_1e18_per_ohm_m_s": {"300 K": [0.0054, 0.054, 0.53, 4.6], "600 K": [0.0033, 0.033, 0.33, 2.9], "900 K": [0.0022, 0.022, 0.22, 2.0]}, "conductivity_over_relaxation_time_by_axis_1e18_per_ohm_m_s": {"best conducting": {"300 K": [0.013, 0.13, 1.2, 11], "600 K": [0.0073, 0.073, 0.72, 6.2], "900 K": [0.0045, 0.045, 0.44, 4.0]}, "second": {"300 K": [0.002, 0.02, 0.2, 1.9], "600 K": [0.0017, 0.017, 0.17, 1.7], "900 K": [0.0015, 0.015, 0.15, 1.4]}, "third": {"300 K": [0.0015, 0.015, 0.15, 1.1], "600 K": [0.00093, 0.0093, 0.091, 0.82], "900 K": [0.00071, 0.0071, 0.071, 0.67]}}, "fermi_level_below_the_valence_band_top_eV": {"300 K": [-0.16, -0.1, -0.04, 0.03], "600 K": [-0.38, -0.26, -0.14, -0.01], "900 K": [-0.62, -0.44, -0.26, -0.08]}, "conductivity_mass_in_electron_masses": {"300 K": [5.2, 5.2, 5.3, 6.1], "600 K": [8.5, 8.5, 8.6, 9.8], "900 K": [13, 13, 13, 14]}, "seebeck_mass_in_electron_masses": {"300 K": [5.4, 5.4, 5.3, 4.4], "600 K": [4.6, 4.6, 4.6, 4.4], "900 K": [4.5, 4.5, 4.5, 4.4]}, "highest_power_factor_over_relaxation_time_1e10_W_per_m_K2_s": {"300 K": 7.9, "600 K": 10, "900 K": 11}, "doping_at_that_power_factor_per_cm3": {"300 K": 5e+20, "600 K": 1e+21, "900 K": 1e+21}, "seebeck_coefficient_at_that_power_factor_microvolt_per_K": {"300 K": 184, "600 K": 190, "900 K": 237}, "gap_of_these_bands_eV": 4.25}, "structure": {"cell": {"a": 8.737, "b": 5.26, "c": 8.863, "beta": 93.48}, "sites": [["Cs", "2a", 0, 0, 0], ["Nb", "2c", 0, 0, 0.5], ["P", "4i", 0.3569, 0, 0.6924], ["O", "4i", 0.2114, 0, 0.5811], ["O", "4i", 0.322, 0, 0.8535], ["O", "8j", 0.0482, 0.264, 0.3517]], "relaxed_in": "r²SCAN", "starting_structure": "a measured one from the Crystallography Open Database"}, "ground_state": {"method": "r²SCAN", "program": "dft", "energy_above_hull_meV_per_atom": 0, "magnetic_order": "none"}, "notes_on_the_results": {"notes": ["The holes are so heavy that they may hop rather than move in bands, which the calculation assumes.", "The bands are r²SCAN's, corrected by a fit to HSE06's own levels at 53 k-points. Near the edges the fit misses a point that is left out of it by about 1 meV, on average.", "The bands have a gap of 4.25 eV, against a gap of 3.18 eV in r²SCAN with spin–orbit coupling.", "Within 0.3 eV of their top, the valence bands have maxima at the zone-boundary point k = (1, 0, −0.5) (one valley), at the zone-boundary point k = (1, 0, 0) (one valley, 0.14 eV lower), at the zone-boundary point k = (0, 0, 0.5) (one valley, 0.16 eV lower) and at the zone-boundary point k = (1, 0, 0) (one valley, 0.20 eV lower). Here k is in the reciprocal axes of the conventional cell. Valleys with a barrier of under 15 meV between them count as one. Where two bands cross, the interpolation can make the crossing look like a valley.", "The sums count the calculated bands' states within 1.2 eV of the band edges, with BoltzTraP2's limit on the Fermi function's argument (fd._FD_XMAX) set to 60. For the second set, our script finds the mean squared velocity at each energy in bins of 0.005 meV, on up to eight randomly shifted k-meshes.", "BoltzTraP2 interpolated the bands from 449 k-points that symmetry leaves distinct, and misses further points near the edges by about 1 meV. The crystal's lattice planes lie up to 8.8 Å apart, so each k-point near a band edge was put on a line of 12 across the zone, at right angles to those planes. As a check, the sums were repeated with lines of half as many, and with a Fourier series that is smoother from one line to the next, each time with other random shifts. That changes the given tables of Seebeck coefficients and conductivities by 2% or less, with a coefficient's size taken as at least 86 μV/K and at most 500.", "The highest power factor is sought among the dopings of 10¹⁷ to 10²¹ per cm³ that give the coefficient the carriers' own sign, and leave the Fermi level within 0.5 eV of the gap. At 600 and 900 K it is still rising at one of those limits."]}, "run_times": {"this_property": ["r²SCAN+SOC single point with band energies, 6 runs (12 atoms, 50 k-points): from 8 s (bands at 13 k-points) to 29 s (bands at 127 k-points) on 16 vCPUs (Intel Xeon), summing to 84 s.", "Gaussian-process model of a hybrid's correction to the bands, 3 runs: 1 to 2 s each on 4 vCPUs (Intel Xeon), summing to 4 s.", "HSE06+SOC single point with band energies, 2 runs (12 atoms, 24 k-points, light settings): 75 s (bands at 19 k-points) and 94 s (bands at 23 k-points) on 16 vCPUs (Intel Xeon).", "r²SCAN+SOC single point with band energies, 2 runs (12 atoms, 50 k-points, bands at 142 k-points): 55 to 61 s each on 16 vCPUs (Intel Xeon).", "BoltzTraP2, band interpolation and Boltzmann transport, 3 runs (12 atoms, 9 bands): from 26 s to 26 s (both of those: 449 irreducible k-points) on 4 vCPUs (AMD EPYC), summing to 78 s.", "BoltzTraP2, band interpolation and search for valleys (12 atoms, 9 bands, 171 irreducible k-points): 3 s on 4 vCPUs (AMD EPYC).", "Together these used 1.7 vCPU-hours."]}}